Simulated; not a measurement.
{"formula": "Ca2Au3Sb", "space_group": "Fmmm", "property": "Mössbauer parameters", "of": {"nucleus": "121Sb"}, "method": {"name": "r²SCAN", "program": "dft", "known_error": "In our tests its isomer shifts missed 16 measured ones by 0.5 mm/s on average, and its quadrupole couplings missed 83 measured ones of various elements, three of them Sb's, by 10% in the median."}, "notes": ["The parameters are for atoms at rest. Velocities are for the γ ray of 37.13 keV. The coupling is eQVzz, for the ground level's tabulated quadrupole moment Q of −543 mb (Stone, IAEA, INDC(NDS)-0833, 2021).", "The isomer shift is against InSb, from the density at the nucleus by a straight line that is fitted to the measured shifts of 16 sites. In our tests that line put InSb itself at +0.47 mm/s, and not at zero. How well it ranks similar crystals hasn't been tested.", "Spin–orbit coupling is left out, which can move the gradients at and beside Au and Sb. In our tests it moved some heavy elements' by next to nothing, and Bi's in Bi₂Se₃ by over half."], "values": {"sites": {"Sb": {"isomer_shift_mm_per_s": 0.67, "quadrupole_coupling_mm_per_s": 7.07, "Vzz_1e21_V_per_m2": -16.1, "asymmetry": 0.08, "Vzz_axis": "along a"}}}, "structure": {"cell": {"a": 7.612, "b": 9.443, "c": 16.135}, "sites": [["Ca", "8f", 0.25, 0.25, 0.25], ["Ca", "8g", 0.2332, 0, 0], ["Au", "8i", 0, 0, 0.1683], ["Au", "16m", 0, 0.248, 0.0841], ["Sb", "8i", 0, 0, 0.3368]], "relaxed_in": "r²SCAN", "starting_structure": "a calculated one from the Alexandria database"}, "ground_state": {"method": "r²SCAN", "program": "dft", "energy_above_hull_meV_per_atom": 40, "magnetic_order": "none"}, "notes_on_the_results": {"notes": ["By Löwdin's projections, Sb's valence shell holds 1.66 s and 4.04 p electrons, of which the p orbital along the axis of Vzz holds 1.47 electrons, and the two across it 1.29 each on average. These counts move charge from anions to cations, so they compare only between sites with like neighbours, and to about 0.03 electron. In our tests an imbalance of under 0.2 electron followed the gradient poorly. In a few test crystals an s electron was worth about −19 mm/s of shift, and a p electron +1."]}, "run_times": {"this_property": ["r²SCAN single point with electric field gradients (12 atoms, 720 k-points): 21 s on 16 vCPUs (AMD EPYC).", "r²SCAN single point with electric field gradients (12 atoms, 297 k-points): 35 s on 4 vCPUs (AMD EPYC).", "r²SCAN single point (12 atoms, 297 k-points): 55 s on 4 vCPUs (AMD EPYC).", "Together these used 12 vCPU-minutes."]}}